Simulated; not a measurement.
{"formula": "Ti10VBi5", "space_group": "I422", "property": "relaxed structure and formation energy", "method": {"name": "r²SCAN", "program": "dft", "known_error": "On magnetic metals in our tests, it missed measured formation enthalpies by 0.08 eV per atom and volumes by 2% on average. Its competing phases and elements may have used any of our builds. Put on one zero, their energies agreed within 0.13 meV per atom in nine of ten, but about one magnetic run in fifty ended in another state."}, "notes": ["A learned potential took the relaxation's first steps, and DFT finished it. No distortion of lower symmetry was looked for, except any that an order of spins or orbitals brings, so the crystal may be unstable against one.", "The values with spin–orbit coupling rest on a further run, with no atom moved and the spins started along c. All the others leave it out. In our tests on four compounds of Pb, formation energies lay 0.12 eV per atom below measured enthalpies on average without the coupling, and 0.03 below with it.", "The hull is built from a list of measured and predicted phases of these elements, in the same method. Most of those were relaxed by a learned potential and then loosely by DFT, which in a few left the potential's cell as it was.", "In our tests the cohesive energies of 22 transition metals missed by 0.4 eV per atom on average, and a compound carries its elements' errors in proportion.", "Without spin–orbit coupling, which lowers free atoms of Tl, Pb, Bi and Po, the cohesive energy is too high.", "The states at the Fermi level are averaged over about 0.1 eV.", "A label such as Ti1 counts that element's sites, in the structure's order.", "The formation energy is relative to ω-Ti (lower in r²SCAN than its usual form), bcc V and rhombohedral Bi.", "Our list of phases has no other structure of this formula, so none was compared.", "r²SCAN can give a metal moments that are too large, or that the real one lacks, and can choose the wrong order."], "structure": {"cell": {"a": 10.73, "c": 5.403}, "sites": [["Ti", "4c", 0, 0.5, 0], ["Ti", "16k", 0.074, 0.2189, 0.226], ["V", "2a", 0, 0, 0], ["Bi", "2b", 0, 0, 0.5], ["Bi", "8j", 0.1644, 0.6644, 0.25]], "relaxed_in": "r²SCAN", "before_relaxation": {"source": "a calculated one, made by putting other elements into a structure from the Materials Project or the Crystallography Open Database and relaxing it with the learned potential PET-OMat", "space_group": "I422", "cell": {"a": 10.727, "c": 5.458}, "sites": [["Ti", "4c", 0, 0.5, 0], ["Ti", "16k", 0.0726, 0.2167, 0.2244], ["V", "2a", 0, 0, 0], ["Bi", "2b", 0, 0, 0.5], ["Bi", "8j", 0.1648, 0.6648, 0.25]]}}, "values": {"formation_energy_eV_per_atom": -0.185, "energy_above_hull_meV_per_atom": 49, "cohesive_energy_eV_per_atom": 4.12, "band_gap_eV": 0.0, "states_at_fermi_level_per_eV_per_atom": 0.73, "unenhanced_sommerfeld_coefficient_mJ_per_K2_per_mol_of_atoms": 1.73, "density_g_per_cm3": 8.41, "volume_Å3_per_atom": 19.44, "magnetic_order": "antiferromagnetic", "kind_of_order_is_decided_in_this_method": true, "net_moment_μB_per_formula_unit": 0.0, "formation_energy_with_spin_orbit_eV_per_atom": -0.151, "band_gap_with_spin_orbit_eV": 0.0, "states_at_fermi_level_with_spin_orbit_per_eV_per_atom": 0.73, "dimensions_of_bonding": 3, "is_polar": false, "nearest_neighbours_Å": {"Ti–Ti": 2.7, "V–Bi": 2.7, "Ti–V": 2.76, "Ti–Bi": 2.84}, "neighbours": {"Ti1": "10 Ti (2 at 2.70, 4 at 3.35 and 4 at 3.45 Å) and 4 Bi at 2.84 Å", "Ti2": "1 V at 2.76 Å, 5 Bi at 2.85 to 3.24 Å and 8 Ti at 2.91 to 3.51 Å", "V": "2 Bi at 2.70 Å and 8 Ti at 2.76 Å", "Bi1": "2 V at 2.70 Å and 8 Ti at 2.89 Å", "Bi2": "10 Ti at 2.84 to 3.24 Å"}, "shortest_distances_of_other_pairs_Å": {"Bi–Bi": 3.75}, "lowest_mixture_of_other_formulas": [{"formula": "Ti2Bi", "space_group": "I4/mmm", "share_of_atoms": 0.562, "formation_energy_eV_per_atom": -0.248, "structure_is_from": "the Materials Project"}, {"formula": "Ti4VBi2", "space_group": "I4/mcm", "share_of_atoms": 0.438, "formation_energy_eV_per_atom": -0.216, "structure_is_by_analogy": true}], "energy_above_that_mixture_meV_per_atom": 49}, "run_times": {"relaxation_and_ground_state": ["The learned potential PET-OMat, first guess at the structure, which DFT may not use (16 atoms): 10 s on 4 vCPUs (AMD EPYC).", "r²SCAN single point, 7 runs: from 16 s (16 atoms, 160 k-points, light settings) to 3.1 min (32 atoms, 80 k-points, spin-polarised, light settings) on 4 vCPUs, summing to 11 min.", "r²SCAN single point (32 atoms, 144 k-points, spin-polarised): 2.6 min on 16 vCPUs (AMD EPYC).", "r²SCAN relaxation (16 atoms, 160 k-points, spin-polarised, 5 steps): 5.9 min on 4 vCPUs (Intel Xeon Platinum 8124M).", "r²SCAN relaxation (32 atoms, 64 k-points, spin-polarised, 5 steps): 2.9 min on 16 vCPUs (AMD EPYC).", "r²SCAN single point (32 atoms, 96 k-points, spin-polarised, light settings): 83 min on 4 vCPUs (Intel Xeon Platinum 8488C).", "r²SCAN single point (32 atoms, 96 k-points, spin-polarised, light settings): 52 s on 16 vCPUs (AMD EPYC).", "r²SCAN single point with band energies (32 atoms, 144 k-points, bands at 117 k-points, spin-polarised): 3.4 min on 16 vCPUs (AMD EPYC 9R45).", "r²SCAN single point with density of states (32 atoms, 32 k-points, 256-point k-mesh for the density of states, spin-polarised): 68 s on 16 vCPUs (Intel Xeon 6975P-C).", "r²SCAN+SOC single point with density of states (32 atoms, 32 k-points, 256-point k-mesh for the density of states): 9.0 min on 16 vCPUs (AMD EPYC).", "Together these used 12 vCPU-hours."]}}